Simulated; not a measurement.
{"formula": "Sc2Rh5ZnB2", "space_group": "P4/mbm", "property": "dilute substitutional solute", "of": {"solute": "Cu"}, "method": {"name": "r²SCAN supercell, relaxed in a fixed cell and corrected for its strain", "program": "dft", "known_error": "In pure non-magnetic metals, plain r²SCAN missed 22 measured heats of solution by 0.13 eV on average and up to 0.5, 32 changes of volume by 0.6 Å³ and up to 3.8, with transition metals' the worst, and 18 bindings with a vacancy by 0.07 eV and up to 0.2, and all three heats at saturation were 0.3 to 0.7 eV too high; no compound was checked."}, "notes": ["One atom of Cu took the place of one of Sc or Zn or Rh or B in a supercell of 80 atoms that repeats every 11.1 Å, and the atoms were relaxed in the fixed cell. Each of five unlike sites was calculated.", "An element's sites are numbered in the order in which the structure lists them."], "values": {"replaces": "Sc", "heat_of_solution_from_its_element_eV": -0.38, "chemical_potential_of_the_replaced_atom_for_that_heat_from_its_element_eV": -2.9, "heat_of_solution_at_saturation_eV": -0.38, "change_of_volume_Å3_per_solute_atom": -5.6}, "structure": {"cell": {"a": 9.277, "c": 3.038}, "sites": [["Sc", "4g", 0.1754, 0.6754, 0], ["Rh", "2c", 0, 0.5, 0.5], ["Rh", "8j", 0.0705, 0.2169, 0.5], ["Zn", "2a", 0, 0, 0], ["B", "4g", 0.374, 0.874, 0]], "relaxed_in": "r²SCAN", "starting_structure": "a calculated one from the Materials Cloud three-dimensional crystals database, as copied in the data set Massive Atomic Diversity"}, "ground_state": {"method": "r²SCAN", "program": "dft", "energy_above_hull_meV_per_atom": 0, "magnetic_order": "none"}, "notes_on_the_results": {"notes": ["Its heat of solution on Sc is −0.38 eV, counted from fcc Cu (space group Fm-3m), so dissolving it gives off heat. That is for the growth of the host that favours the solute most, with a chemical potential, counted from the element at 0 K, of −2.90 eV for Sc, in equilibrium with solid Rh₅B₄ from the Materials Project, solid Sc₂Rh₆B from OQMD and solid Rh₂ZnB from OQMD. The heat would be −0.31 eV on Zn, 0.21 eV on Rh1, 0.40 eV on Rh2 and 1.36 eV on B, in the growth that favours each. So those differences needn't be site preferences. The Cu prefers the site of Sc to that of Zn by 0.54 eV where the host is grown poorest in Sc, the site of Zn to that of Sc by 0.88 eV where it is poorest in Zn, the site of Rh1 to that of Zn by 0.60 eV where it is poorest in Rh, and the site of Sc to that of Zn by 0.12 eV where it is poorest in B. None of the compounds of Cu that were calculated would form first in that growth, so the heat at saturation is the same. With little or no cost even then, it may dissolve far beyond the dilute limit, or form a compound that isn't listed.", "With the Cu on Sc, relaxing moves the nearest atoms: 3 B by 0.02 Å inwards on average; 10 Rh by 0.02 Å inwards on average; 2 Sc by 0.13 Å inwards. The Cu ends 0.08 Å off the site, and as nearest neighbours has 3 B at 2.45 to 2.92 Å, 10 Rh at 2.76 to 2.94 Å and 2 Sc at 2.90 Å. By the cell's stress and the host's bulk modulus, each atom of Cu would shrink the crystal by 5.6 Å³, or 42% of a mean atom's volume. For the fixed cell's strain, 0.01 eV has been taken off its energy there. The Cu has next to no moment.", "On Zn the Cu would change the volume by −1.3 Å³, and has 8 Rh at 2.59 Å and 2 Zn at 3.03 Å. On Rh1 it would change the volume by −1.7 Å³, and has 4 B at 2.23 Å and 4 Rh at 2.62 Å. On Rh2 it would change the volume by −0.7 Å³, and has 2 B at 2.22 Å, 2 Zn at 2.56 Å and 1 Rh at 2.66 Å. On B it would change the volume by +8.9 Å³, and has 6 Rh at 2.40 Å and 3 Sc at 2.59 to 2.73 Å.", "No site between the atoms was calculated. Each cell was relaxed again after the Cu had been pushed 0.3 Å off its place, so that no symmetry could hold it. That gained no more than 0.02 eV. A lower form may still have been missed. Zero-point motion and the entropy of vibrations are left out."]}, "run_times": {"this_property": ["Choice of a supercell: 3 s on 16 vCPUs (AMD EPYC).", "r²SCAN single point, 13 runs: from 13 s (20 atoms, 768 k-points) to 5.2 min (80 atoms, 192 k-points) on 16 vCPUs (AMD EPYC), summing to 24 min.", "r²SCAN relaxation in a fixed cell, 15 runs (80 atoms, 3×3×3 k-mesh): from 33 s (4 steps) to 2.6 min (5 steps) on 16 vCPUs (AMD EPYC), summing to 23 min.", "Together these used 12 vCPU-hours.", "Its runs, timed or not, include those on the perfect crystal, but not any shared ones behind its elements' energies and its competing phases."]}}